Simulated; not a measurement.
{"title": "CH₃F breaking the Si–C back bond of (*CH₂)₂(*O)SiF, on α-cristobalite SiO₂(101) with 4.9 single silanols per nm²", "sort": "cleavage of a back bond", "process": "chemical etching, by neutral molecules or atoms in a vacuum, with no ions, light or solvent", "equation": "(*CH₂)₂(*O)SiF + CH₃F(g) → (*CH₂)(*O)SiF₂ + *CH₂(CH₃)", "notation": "A star marks an atom that is bound to the rest of the solid, a dot a dangling bond, and (g) one molecule or atom in the gas.", "surface": "α-cristobalite SiO₂(101) with 4.9 single silanols per nm². CH₂ took the place of two of the O atoms that bind the reacting atom to the solid. On the reacting Si atom, F took the place of OH.", "molecules": ["CH₃F, fluoromethane"], "series": [{"series": "A molecule breaks one of a surface atom's bonds (the proton's relay: none; the surface: α-cristobalite SiO₂(101) with 4.9 single silanols per nm²; the site: 1; the bond: to *CH₂ (a back bond); the atom's end groups: F; the atom's bonds to the solid: 3; the atom's replaced neighbours: 2 CH₂)", "what_changes": "the etchant", "here": "CH₃F"}, {"series": "A molecule breaks one of a surface atom's bonds (the etchant: CH₃F; the proton's relay: none; the surface: α-cristobalite SiO₂(101) with 4.9 single silanols per nm²; the site: 1; the atom's end groups: F; the atom's bonds to the solid: 3; the atom's replaced neighbours: 2 CH₂; the kind of bond: one to the solid)", "what_changes": "the bond", "here": "to *CH₂ (a back bond)"}, {"series": "A molecule breaks one of a surface atom's bonds (the etchant: CH₃F; the proton's relay: none; the surface: α-cristobalite SiO₂(101) with 4.9 single silanols per nm²; the site: 1; the atom's end groups: F; the atom's bonds to the solid: 3; the kind of bond: one to the solid)", "what_changes": "the atom's replaced neighbours, and where an atom has unlike bonds the one that breaks", "here": "2 CH₂, bond to *CH₂ (a back bond)"}], "method": {"slab": "The slab was cut from the bulk crystal, with two sheets of tetrahedra. Its lowest layers are held at the bulk's places, and their cut bonds are capped with H. Its top was annealed with the learned potential PET-MAD-S 1.6, and r²SCAN+rVV10 then chose among several forms. For this record DFT relaxed all but the 40 held atoms of the slab's 115 (Si₃₂C₂H₁₉O₆₁F), in a periodic cell of 12.86 by 12.86 Å at 99° (1.63 nm²) that is 25 Å high.", "dft": "Plane-wave PAW DFT, with a cutoff of 570 eV (around which the plane waves fade out), the Γ point alone, Gaussian smearing of 0.01 eV and a dipole correction. Each gas is one molecule in a box, at the same cutoff. Structures were converged on r²SCAN+rVV10's own forces, to 0.03 eV/Å unless a doubt says otherwise, by our optimiser, in which a learned potential only chooses the next point. Each energy is then a single point with a search for lower electronic states, magnetic ones included. The values in HSE06-D3(BJ), rev-vdW-DF2, RPBE and ωB97M-V are such single points on r²SCAN+rVV10's structures, and not those methods' own minima or saddles. RPBE has no dispersion term, so can put a state that dispersion binds, as it does a large adsorbed molecule, far too high.", "search": "Paths were searched with the potential PET-MAD (PET-MAD-S 1.6, learned from r²SCAN without spin), with D3(BJ) added. From 2 choices of reacting atoms it relaxed 179 poses with the bonds half made, tried to climb from 30 of them to saddles, and drove the bonds from 16 other starts, and found 6 paths, repeats included. 4 of the lowest paths were then tried in DFT. The record gives one that runs downhill from the gas if there is one, and otherwise the lowest, preferring those without side reactions. Each saddle has a negative curvature in DFT, and was followed down on both sides. A lower path, or another reaction altogether, may exist. Any barrier between the gas and the path's start wasn't searched for in DFT. Beside those counts, a second search from 40 new starts, with another learned potential, offered DFT one further path. The path that is given came from it. The lowest product was also sought by a second search, from new starts.", "clusters": "A value “on a cluster” is the slab's in ωB97M-V, plus the named method's less ωB97M-V's on C3H12F2OSi2, which is cut from each structure around the reacting atoms, with H on its 5 cut bonds. A gas is its own cluster. Those runs are the DFT code's, all-electron and scalar-relativistic, with the functionals in x2c-TZVPPall with added diffuse functions, and with no counterpoise correction. CCSD(T) is on restricted Hartree–Fock orbitals, with a frozen core and frozen natural orbitals, in x2c-TZVPPall, and MP2 adds the step to x2c-QZVPPall with diffuse functions, without extrapolating. Whatever the cluster leaves out, such as most of a molecule's binding by dispersion, stays the hybrid's. As a test of the cut, the change from r²SCAN+rVV10 to ωB97M-V in the barrier differs by 0.15 eV between cluster and slab, or 4% of that value. The lowest product has a cluster of its own, around its reacting atoms and any other changed bonds, which is cut from the surface before the step too. No test of that cut is given.", "zero_point_terms": "They are harmonic, from the vibrations of 15 atoms at and around the reacting bonds, with all the others held.", "warnings": "The optimiser's points go through the program's interface for dynamics, which can warn of a trajectory's energy whenever the search jumps to an unrelated structure. A real change of electronic state at a given structure shows against its single point, and is then listed as a doubt."}, "known_errors": ["Where 17 saddles from the same search were set against experiments, mostly for small molecules on silicon and metals, r²SCAN+rVV10's energy from the gas was off by 0.38 eV on average (70% of their mean size), and too low in 16. Against seven measured activation energies of eliminations from silanes, halodisilanes and germanes in the gas, r²SCAN+rVV10 with zero-point terms was off by 0.18 eV on average (8%), and missed our mark on the changes between like reactions (0.28 eV off, or about 100% of their mean size). On those molecules ωB97M-V (7%) and CCSD(T) (5%) met our marks. The highest step of one atom's removal didn't predict the measured activation energies of eight whole etches of Si and SiO₂, and missed our mark. Three of those, all by halogens or their atoms, had a stage for which no path to a stable product was found, and the other five were off by 0.8 eV on average (about 80%).", "In a random 44 steps with a whole barrier, a harder search from another seed moved that by a mean 0.04 eV (3%), and lowered no highest saddle by over 0.05 eV, but in two it found only a barrier 0.3 or 0.5 eV (5 or 48%) higher. Of eight with a partial or stray path, it lowered one by 1.05 eV (75% of those barriers' mean). Of 11 with no barrier, it gave a saddle in one. ", "Energies are electronic ones, extrapolated to no smearing, with no zero-point, thermal or entropy terms and no spin–orbit coupling. They hold for this slab and coverage, and the slab's size wasn't varied for this case."], "reacting_bonds": {"mechanism_searched": "The reacting Si atom gains F, and the C atom from which it parts gains CH₃.", "site_and_mechanism": "directly", "bonds_to_form": ["Si81–F120", "C78–C116"], "bonds_to_break": ["F120–C116", "Si81–C78"]}, "outcome": "One saddle was found on the path.", "values": [{"quantity": "barrier", "definition": "The energy of the saddle less that of the adsorbed complex. The path itself starts 0.12 eV above the latter, and no barrier between those two was calculated.", "eV": {"r²SCAN+rVV10": 3.44, "CCSD(T) on a cluster": 3.72, "HSE06-D3(BJ)": 3.73, "rev-vdW-DF2": 3.37, "RPBE": 3.79, "ωB97M-V": 3.65}, "agreement": "The slab's 4 methods with dispersion span 0.36 eV, or 10% of r²SCAN+rVV10's value.", "zero_point_term_to_add_eV": {"r²SCAN+rVV10": -0.1}}, {"quantity": "saddle's energy from the gas", "definition": "The energy of the saddle less that of the reactants apart. It's negative where the saddle lies below the gas's level.", "eV": {"r²SCAN+rVV10": 3.01, "CCSD(T) on a cluster": 3.29, "HSE06-D3(BJ)": 3.31, "rev-vdW-DF2": 2.98, "RPBE": 3.67, "ωB97M-V": 3.22}, "agreement": "The slab's 4 methods with dispersion agree on the sign, and span 0.33 eV, or 11% of r²SCAN+rVV10's value. RPBE, without dispersion, has the same sign as r²SCAN+rVV10.", "zero_point_term_to_add_eV": {"r²SCAN+rVV10": -0.07}}, {"quantity": "reverse barrier", "definition": "The energy of the saddle less that of the path's end.", "eV": {"r²SCAN+rVV10": 1.85, "CCSD(T) on a cluster": 2.14, "HSE06-D3(BJ)": 1.96, "rev-vdW-DF2": 1.61, "RPBE": 1.53, "ωB97M-V": 2.0}, "agreement": "The slab's 4 methods with dispersion span 0.39 eV, or 21% of r²SCAN+rVV10's value.", "zero_point_term_to_add_eV": {"r²SCAN+rVV10": -0.23}}, {"quantity": "adsorption energy", "definition": "The energy of the adsorbed complex less that of the reactants apart. It's negative where the gas binds, before it reacts. Only places near the reacting sites were searched.", "eV": {"r²SCAN+rVV10": -0.43, "CCSD(T) on a cluster": -0.43, "HSE06-D3(BJ)": -0.42, "rev-vdW-DF2": -0.4, "RPBE": -0.12, "ωB97M-V": -0.43}, "agreement": "The slab's 4 methods with dispersion agree on the sign, and span 0.03 eV, or 7% of r²SCAN+rVV10's value. RPBE, without dispersion, has the same sign as r²SCAN+rVV10.", "zero_point_term_to_add_eV": {"r²SCAN+rVV10": 0.03}}, {"quantity": "reaction energy", "definition": "The energy of the path's end less that of the reactants apart. It's negative where the step releases energy. The product is the minimum in which this path ends, and may not be the lowest.", "eV": {"r²SCAN+rVV10": 1.17, "CCSD(T) on a cluster": 1.16, "HSE06-D3(BJ)": 1.35, "rev-vdW-DF2": 1.37, "RPBE": 2.14, "ωB97M-V": 1.21}, "agreement": "The slab's 4 methods with dispersion agree on the sign, and span 0.20 eV, or 17% of r²SCAN+rVV10's value. RPBE, without dispersion, has the same sign as r²SCAN+rVV10.", "zero_point_term_to_add_eV": {"r²SCAN+rVV10": 0.16}}, {"quantity": "reaction energy to the lowest product found", "definition": "The same equation's energy, to the lowest product of a separate search over sites and conformers, which a learned potential proposed and DFT relaxed. No path to that product was calculated. This case's series take this value. Its route or site: directly. In it Si81 is bonded to F120, F115, O57 and C78; C85 is bonded to H111, H112, C116 and Si61; C116 is bonded to H118, H119, H117 and C85; F120 is bonded to Si81.", "eV": {"r²SCAN+rVV10": -1.4, "CCSD(T) on a cluster": -1.43, "HSE06-D3(BJ)": -1.21, "rev-vdW-DF2": -1.12, "RPBE": -0.3, "ωB97M-V": -1.34}, "agreement": "The slab's 4 methods with dispersion agree on the sign, and span 0.28 eV, or 20% of r²SCAN+rVV10's value. RPBE, without dispersion, has the same sign as r²SCAN+rVV10."}], "rate_constants": {"about": "log₁₀ of rates in s⁻¹ over one saddle at one site, by harmonic transition-state theory. Each takes its method's energies, and r²SCAN+rVV10's quantum vibrations of the atoms that the zero-point terms cover, with those under 50 cm⁻¹ raised to that. The spread is that of the methods with dispersion. It isn't the whole error, since tunnelling, other paths, anharmonic motion and the other atoms' entropy are left out. None is given where a barrier is too low for the theory, or from a molecule that the method binds by under 3kT. They haven't been checked against measurements, and aren't rates of growth or etching.", "tables": [{"of": "From the gas over the saddle. It's for a free site and an ideal gas at 1 Torr, and holds while adsorbed molecules mostly desorb again. None is given where they would mostly fill the site.", "rates": [{"celsius": 25, "log10_per_second": {"r²SCAN+rVV10": -48.5, "CCSD(T) on a cluster": -53.3, "HSE06-D3(BJ)": -53.6, "rev-vdW-DF2": -47.9, "RPBE": -59.6, "ωB97M-V": -52.0}, "spread_in_decades": 5.7}, {"celsius": 250, "log10_per_second": {"r²SCAN+rVV10": -26.9, "CCSD(T) on a cluster": -29.7, "HSE06-D3(BJ)": -29.8, "rev-vdW-DF2": -26.6, "RPBE": -33.2, "ωB97M-V": -28.9}, "spread_in_decades": 3.2}, {"celsius": 600, "log10_per_second": {"r²SCAN+rVV10": -15.2, "CCSD(T) on a cluster": -16.8, "HSE06-D3(BJ)": -16.9, "rev-vdW-DF2": -15.0, "RPBE": -18.9, "ωB97M-V": -16.3}, "spread_in_decades": 1.9}]}, {"of": "From the adsorbed complex over the saddle. The molecule can desorb instead, so this doesn't rank gases by how readily they react.", "rates": [{"celsius": 25, "log10_per_second": {"r²SCAN+rVV10": -45.2, "CCSD(T) on a cluster": -49.9, "HSE06-D3(BJ)": -50.0, "rev-vdW-DF2": -44.0, "RPBE": -51.1, "ωB97M-V": -48.6}, "spread_in_decades": 6.0}, {"celsius": 250, "log10_per_second": {"r²SCAN+rVV10": -20.9, "CCSD(T) on a cluster": -23.6, "HSE06-D3(BJ)": -23.7, "rev-vdW-DF2": -20.2, "RPBE": null, "ωB97M-V": -22.9}, "spread_in_decades": 3.5}, {"celsius": 600, "log10_per_second": {"r²SCAN+rVV10": -7.9, "CCSD(T) on a cluster": -9.6, "HSE06-D3(BJ)": -9.6, "rev-vdW-DF2": -7.5, "RPBE": null, "ωB97M-V": -9.1}, "spread_in_decades": 2.1}]}, {"of": "Backwards from the path's end over the saddle.", "rates": [{"celsius": 25, "log10_per_second": {"r²SCAN+rVV10": -14.4, "CCSD(T) on a cluster": -19.3, "HSE06-D3(BJ)": -16.3, "rev-vdW-DF2": -10.3, "RPBE": -9.0, "ωB97M-V": -17.0}, "spread_in_decades": 9.0}, {"celsius": 250, "log10_per_second": {"r²SCAN+rVV10": -2.2, "CCSD(T) on a cluster": -5.0, "HSE06-D3(BJ)": -3.3, "rev-vdW-DF2": 0.1, "RPBE": 0.8, "ωB97M-V": -3.7}, "spread_in_decades": 5.1}, {"celsius": 600, "log10_per_second": {"r²SCAN+rVV10": 4.4, "CCSD(T) on a cluster": 2.8, "HSE06-D3(BJ)": 3.8, "rev-vdW-DF2": 5.8, "RPBE": 6.2, "ωB97M-V": 3.5}, "spread_in_decades": 3.0}]}]}, "notes": ["Where two minima follow each other on the path, the saddle between them wasn't located. They can differ in conformation or in bonding.", "Si81–C78 parted between intermediate 1 and the path's end, along a rough scan that rose by 0.02 eV at most and stayed below the highest saddle."], "states": {"about": "All of these are r²SCAN+rVV10's, unless a key names another method. An atom's number is its place in the cell, and a bonded neighbour is any atom within about 1.3 times the sum of the covalent radii, which at a saddle can be a mere contact. Energies count from the surface before the step, with any arriving gas far away. An imaginary wavenumber is from DFT's curvature along a direction that the optimiser's model gave, so its size is a lower limit. Stiff vibrations are the harmonic ones above 1300 cm⁻¹, of the atoms around the reacting bonds alone. A slab's gap and edges are those of the whole thin slab at its k-points, surface states and underside included, so they aren't the material's own. Where a molecule has no bound empty level, its LUMO is a state of its box. The dipole is the whole cell's, and is positive where its positive end is on top.", "in_order": [{"state": "the surface before the step", "is": "a minimum", "lengths_Å": {"Si81–C78": 1.83}, "stiff_vibrations_per_cm": [1379, 1392, 3023, 3027, 3080, 3083], "bonded_neighbours_Å": {"C78": "H113 1.09, H114 1.10, Si81 1.83, Si54 1.83", "Si81": "F115 1.60, O57 1.63, C78 1.83, C85 1.84"}, "bader_charges_e": {"C78": -1.54, "Si81": 3.18}, "gap_eV": {"r²SCAN+rVV10": 6.31, "HSE06-D3(BJ)": 7.14}, "band_edges_from_the_vacuum_eV": {"r²SCAN+rVV10": {"highest_filled": -7.69, "lowest_empty": -1.39}, "HSE06-D3(BJ)": {"highest_filled": -8.39, "lowest_empty": -1.24}}, "dipole_e_Å": 0.1, "angles_deg": {"Si81–C78–Si54": 123}}, {"state": "the arriving gas", "is": "a molecule of CH₃F", "lengths_Å": {"F120–C116": 1.39}, "stiff_vibrations_per_cm": [1481, 1491, 1491, 3025, 3110, 3112], "bonded_neighbours_Å": {"C116": "H118 1.09, H119 1.09, H117 1.09, F120 1.39", "F120": "C116 1.39"}, "bader_charges_e": {"C116": 0.62, "F120": -0.67}, "homo_lumo_gap_eV": {"r²SCAN+rVV10": 8.36, "HSE06-D3(BJ)": 9.09}}, {"state": "the adsorbed complex", "is": "a minimum off the path, the lowest that was found with the gas whole, which may lie at another site", "energy_eV": -0.43, "lengths_Å": {"F120–C116": 1.41, "F120–H108": 1.86, "F120–O105": 2.81}, "bonded_neighbours_Å": {"O105": "H108 0.97, Si82 1.62", "H108": "O105 0.97", "C116": "H118 1.09, H119 1.09, H117 1.09, F120 1.41", "F120": "C116 1.41"}, "bader_charges_e": {"O105": -1.48, "H108": 0.64, "C116": 0.56, "F120": -0.68, "sum over the atoms from the gas": 0.0}, "gap_eV": {"r²SCAN+rVV10": 6.37, "HSE06-D3(BJ)": 7.19}, "dipole_e_Å": 0.28}, {"state": "the path's start", "is": "a minimum", "energy_eV": -0.32, "lengths_Å": {"Si81–F120": 3.38, "C78–C116": 3.83, "F120–C116": 1.4, "Si81–C78": 1.83}}, {"state": "the saddle", "is": "a saddle", "energy_eV": 3.01, "lengths_Å": {"Si81–F120": 1.77, "C78–C116": 2.54, "F120–C116": 2.24, "Si81–C78": 1.89}, "angles_deg": {"C116–F120–Si81": 106, "C78–Si81–F120": 87, "F120–C116–C78": 64, "Si81–C78–C116": 92}, "imaginary_wavenumber_per_cm": 370, "bonded_neighbours_Å": {"C78": "H114 1.10, H113 1.12, Si54 1.87, Si81 1.89", "Si81": "F115 1.66, F120 1.77, O57 1.72, C85 1.88, C78 1.89", "C116": "H119 1.08, H118 1.08, H117 1.08", "F120": "Si81 1.77"}, "bader_charges_e": {"C78": -1.37, "Si81": 3.21, "C116": 0.09, "F120": -0.81, "sum over the atoms from the gas": -0.23}, "gap_eV": {"r²SCAN+rVV10": 1.77, "HSE06-D3(BJ)": 2.76}, "dipole_e_Å": 0.4}, {"state": "intermediate 1", "is": "a minimum", "energy_eV": 1.53, "lengths_Å": {"Si81–F120": 1.68, "C78–C116": 1.6, "F120–C116": 3.74, "Si81–C78": 2.06}, "other_bonds_since_the_reactants": "Si54–H113 formed"}, {"state": "the path's end", "is": "a minimum", "energy_eV": 1.17, "lengths_Å": {"Si81–F120": 1.6, "C78–C116": 1.54, "F120–C116": 4.2, "Si81–C78": 3.23}, "bonded_neighbours_Å": {"C78": "H114 1.08, H113 1.10, C116 1.54, Si54 1.88", "Si81": "F115 1.59, F120 1.60, O57 1.61, C85 1.84", "C116": "H118 1.08, H119 1.08, H117 1.09, C78 1.54", "F120": "Si81 1.60"}, "bader_charges_e": {"C78": -0.78, "Si81": 3.25, "C116": 0.08, "F120": -0.87, "sum over the atoms from the gas": -0.8}, "gap_eV": {"r²SCAN+rVV10": 5.58, "HSE06-D3(BJ)": 6.32}, "dipole_e_Å": 0.15}]}, "structures": {"about": "Positions in Å of the reacting groups and the atoms that hold them, with the vacuum along +z. The minima and saddles are r²SCAN+rVV10's. The slab is periodic in its plane, so two bonded atoms may be printed a cell apart.", "the path's start": "Si54 4.58 0.42 11.31; O57 7.32 -1.64 11.62; C78 5.82 0.57 12.65; Si81 7.20 -0.61 12.87; C85 8.77 0.31 13.18; H113 5.29 0.60 13.61; H114 6.28 1.56 12.54; F115 6.89 -1.57 14.13; C116 6.47 2.73 15.74; H117 5.46 2.88 15.38; H118 7.18 3.34 15.17; H119 6.54 2.98 16.80; F120 6.81 1.38 15.58", "the saddle": "Si54 4.65 0.45 11.34; O57 7.45 -1.40 11.66; C78 6.00 0.63 12.63; Si81 7.29 -0.63 13.19; C85 9.01 0.13 13.18; H113 5.44 0.95 13.55; H114 6.58 1.47 12.21; F115 6.87 -2.09 13.86; C116 6.42 2.09 14.66; H117 5.87 2.79 14.04; H118 7.50 2.09 14.61; H119 5.96 1.70 15.55; F120 7.02 -0.06 14.84", "the path's end": "Si54 4.75 0.52 11.41; O57 7.42 -1.88 11.93; C78 5.70 1.24 12.88; Si81 7.69 -1.25 13.39; C85 9.01 0.01 13.21; H113 4.78 1.14 13.48; H114 5.63 2.21 12.40; F115 6.23 -1.13 14.03; C116 6.71 1.59 13.99; H117 6.27 2.44 14.50; H118 7.67 1.92 13.62; H119 6.85 0.82 14.74; F120 8.31 -2.26 14.47"}, "run_times": ["relaxations with the learned potential PET-MAD and D3(BJ) (115 atoms): 60 s on 8 vCPUs (AMD EPYC).", "r²SCAN+rVV10 relaxation, with the learned potential PET-MAD choosing the steps, 10 runs (115 to 120 atoms): 34 to 144 s each on 16 vCPUs (AMD EPYC, Intel Xeon, Intel Xeon 6975P-C).", "r²SCAN+rVV10 single point, with a search for lower electronic states, 14 runs (115 to 120 atoms): 46 to 239 s each on 16 vCPUs (AMD EPYC, AMD EPYC 9755, Intel Xeon, Intel Xeon Platinum 8488C).", "search for the step's paths with the learned potential PET-MAD and D3(BJ) (120 atoms): 7,063 s on 16 vCPUs (Intel Xeon).", "starts for a second search with the learned potential PET-MAD and D3(BJ) (120 atoms): 368 s on 8 vCPUs (Intel Xeon).", "searches for saddles and their ends with a learned potential, and not DFT (120 atoms): 167 s on one shared H100.", "single points on a second search's paths with the learned potential PET-MAD and D3(BJ) (120 atoms): 60 s on 4 vCPUs (Intel Xeon).", "r²SCAN+rVV10 relaxation of a molecule in the DFT code, with the learned potential PET-MAD choosing the steps (5 atoms): 12 s on 8 vCPUs (AMD EPYC).", "r²SCAN+rVV10 single point of a molecule in the DFT code, with a search for lower electronic states (5 atoms): 22 s on 8 vCPUs (AMD EPYC).", "r²SCAN+rVV10 search for saddles and their ends in the DFT code, with the learned potential PET-MAD choosing the steps (120 atoms): 954 s on 16 vCPUs (AMD EPYC).", "search for the lowest product with the learned potential PET-MAD and D3(BJ) (120 atoms): 812 s on 16 vCPUs (AMD EPYC).", "first guesses at the step's saddles with the learned potential PET-MAD and D3(BJ) (120 atoms): 643 s on 16 vCPUs (AMD EPYC).", "relaxations with a learned potential, and not DFT (120 atoms): 58 s on one shared H100.", "checks of the proposed structures with the learned potential PET-MAD and D3(BJ) (120 atoms): 39 s on 8 vCPUs (AMD EPYC).", "rev-vdW-DF2 single point, with a search for lower electronic states, 2 runs (115 to 120 atoms): 144 to 277 s each on 16 vCPUs (Intel Xeon).", "RPBE single point, with a search for lower electronic states, 2 runs (115 to 120 atoms): 50 to 65 s each on 16 vCPUs (AMD EPYC, Intel Xeon).", "HSE06-D3(BJ) single point, with a search for lower electronic states, 2 runs (115 to 120 atoms): 186 to 303 s each on 16 vCPUs (AMD EPYC, Intel Xeon).", "ωB97M-V single point, with a search for lower electronic states, 2 runs (115 to 120 atoms): 878 to 1,391 s each on 16 vCPUs (Intel Xeon).", "rev-vdW-DF2 single point of a molecule in the DFT code, with a search for lower electronic states (5 atoms): 15 s on 8 vCPUs (AMD EPYC).", "RPBE single point of a molecule in the DFT code, with a search for lower electronic states (5 atoms): 9 s on 8 vCPUs (AMD EPYC).", "HSE06-D3(BJ) single point of a molecule in the DFT code, with a search for lower electronic states (5 atoms): 16 s on 8 vCPUs (AMD EPYC).", "ωB97M-V single point of a molecule in the DFT code, with a search for lower electronic states (5 atoms): 39 s on 8 vCPUs (AMD EPYC).", "rev-vdW-DF2 single points on 3 structures in the DFT code, with a search for lower electronic states (120 atoms): 121 s on 16 vCPUs (AMD EPYC).", "RPBE single points on 3 structures in the DFT code, with a search for lower electronic states (120 atoms): 353 s on 16 vCPUs (Intel Xeon).", "HSE06-D3(BJ) single points on 3 structures in the DFT code, with a search for lower electronic states (120 atoms): 972 s on 16 vCPUs (Intel Xeon).", "ωB97M-V single points on 3 structures in the DFT code, with a search for lower electronic states (120 atoms): 1,457 s on 16 vCPUs (AMD EPYC).", "r²SCAN+rVV10 force constants by finite differences in the DFT code, 4 runs (115 to 120 atoms): 480 to 1,905 s each on 16 vCPUs (AMD EPYC, Intel Xeon).", "r²SCAN+rVV10 force constants by finite differences in the DFT code (5 atoms): 70 s on 8 vCPUs (AMD EPYC).", "single points of a molecule or a capped cluster in HSE06-D3(BJ), ωB97M-V, r²SCAN+rVV10, in a triple-zeta basis, in the DFT code, 7 runs (5 to 20 atoms): 3 to 32 s each on 8 vCPUs (AMD EPYC, AMD EPYC 9755).", "CCSD(T) of a molecule or a capped cluster in a triple-zeta basis, with MP2 in a quadruple-zeta one, in the DFT code, 6 runs (15 to 20 atoms): 26 to 339 s each on 16 vCPUs (AMD EPYC, AMD EPYC 9755, Intel Xeon).", "CCSD(T) of a molecule or a capped cluster in a triple-zeta basis, with MP2 in a quadruple-zeta one, in the DFT code (5 atoms): 6 s on 8 vCPUs (AMD EPYC)."]}